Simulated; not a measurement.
{"step": "HfNI2* → HfI2* + N*", "face": "HfN(100)", "about": "Part of a network of reactions for the thermal atomic layer deposition of HfN on itself. The slab was cut from the crystal at rev-vdW-DF2's lattice (a = 4.529 Å), and is 6.9 Å thick, with its lowest 50% of atoms held and Hf and N outermost. In rev-vdW-DF2 it had the lowest surface energy of 6 endings with the film's own formula, of 6 low-index faces that aren't polar, each in its smallest cell. In rev-vdW-DF2's tests of this slab with Cl, CO and an adatom, a finer k-mesh than the energies' moved an energy of adsorption by up to 0.02 eV (1.1%), a wider cell (where the site was the same) by 0.01 eV (0.6%), and more held layers by 0.07 eV (3.0%), where the percentages are of those energies' mean size. Its low work function can bring the program's warning of density in the vacuum, but 7.5 Å more vacuum moved the energies of NH₃, NH₂ and Br by at most 0.001 eV (0.1% of their binding). Vibrations are taken on a rigid slab, so by the reduced mass the stretch of a bond to one of its N, other than H's, can be a quarter or more too low.", "method": "Plane-wave PAW DFT in our DFT code. rev-vdW-DF2 made the structures and vibrations, from starts that learned potentials proposed, and r²SCAN+rVV10, optB88-vdW and RPBE are single points on those structures. optB88-vdW is close kin to rev-vdW-DF2, so their agreement shows little, and RPBE has no dispersion, so it binds large fragments too weakly. A star marks what is adsorbed. Each fragment is alone in its cell on a clean face, where a film that grows is crowded and rough. Energies are electronic, with no zero-point energy unless they say so. The slab is Hf40N40, with its lowest 40 atoms held, in a cell of 1.03 nm² by 25 Å, with a dipole correction. Its k-mesh is 2×2 shifted for structures and 3×3 for energies, which are extrapolated from a Gaussian smearing of 0.2 eV. Each energy had a search for lower electronic states. rev-vdW-DF2's also tested for a magnet, and the other methods have spin only where it found one. Wavenumbers are with the slab held still, so by the reduced mass the stretch of a bond to one of its atoms is too low, by up to about half where that atom is much the lighter. Reactants and products are each at their lowest found, and apart, from runs that aren't among those timed here. Atoms count as bonded within 1.22 times the sum of their covalent radii plus 0.1 Å, and hollows of different stacking aren't told apart.", "search": "The learned potential PET-MAD began 18 scans and 40 guesses with the bonds half made, and refined the lowest, which it also tried at 24 other places. Another learned potential climbed from 32 copies of the lowest tops. DFT tried 1 of the lowest paths, and a lower one may exist. Moves between sites and conformers are taken to be faster than the step. One calculator jumped between all these structures, which is the likely cause of any warning on its trajectory's energy.", "known_errors": ["Against 15 barriers of small molecules on Ru, Rh, Ir and NiAl, derived from measurements (three are those of functionals that match molecular beams, one of them RPBE), the mean absolute error was 0.41 eV (46% of the mean size) in rev-vdW-DF2, 0.50 (55%) in r²SCAN+rVV10, 0.35 (39%) in optB88-vdW and 0.16 (18%) in RPBE. On average rev-vdW-DF2 put the 7 from the gas 0.56 eV (77%) too low, the 5 splittings on the surface 0.29 eV (31%) too low and the 3 recombinations 0.28 eV (22%) too high. In rev-vdW-DF2, 29 differences between them of over 0.2 eV (0.87 on average) were 58% off, and 86% had the right sign. So rev-vdW-DF2 missed our pass mark (0.2 eV and 25%, with differences under 50% off and 85% right in sign). RPBE met it. Trends between faces are barely tested. No measured case had a halogen, a precursor or a large ligand, or was on Mo or a silicide.", "In all 26 whole reactions that were checked against tabulated enthalpies (of metal halides, carbonyls and RuO₄), all four methods put the way from the gaseous precursor to the film too far uphill, by a mean 1.6 to 1.9 eV a molecule (47% to 57% of the mean size). Their spread doesn't show this error, and how it's shared among the steps is unknown.", "A random 162 steps were searched again on PET-MAD alone, about three times as hard and from another seed. In rev-vdW-DF2 its top was over 0.1 eV lower (about 14% of a typical barrier) in 24, and that much higher in 11. Only 10 of the lower ones were converged saddles that lead to the products, and those were at most 0.5 eV lower.", "As a test of the program alone, VASP made r²SCAN+rVV10 single points on the same structures for 1099 steps of smaller fragments without spin. Its barriers differed from our DFT code's by a mean 0.004 eV (0.6% of their mean size), and by at most 0.03."], "outcome": "The top is a saddle that was converged on DFT's forces, with a negative curvature along its mode. DFT relaxations from its two sides gave the structures before and after it. Those could stop at 0.05 eV/Å, so either may be a shelf and no true minimum.", "top_above_the_reactants_eV": {"rev-vdW-DF2": 3.16, "r²SCAN+rVV10": 3.13, "optB88-vdW": 3.09, "RPBE": 3.19, "range": "0.10 eV, 3% of their mean size (0.07 eV without RPBE)"}, "reaction_energy_eV": {"rev-vdW-DF2": 2.57, "r²SCAN+rVV10": 2.48, "optB88-vdW": 2.48, "RPBE": 2.54, "range": "0.09 eV, 4% of their mean size (0.09 eV without RPBE)", "signs": "agree"}, "rates": {"about": "By transition-state theory, at kT/h over the highest in free energy of the top and the two sides, with no tunnelling, diffusion or count of equivalent paths. Where two fragments meet, a constant is per site, and is to be multiplied by both coverages. The adsorbate's atoms vibrate harmonically on a rigid slab, with imaginary modes and those under 50 cm⁻¹ raised to that, which understates the entropy of what is loosely bound.", "°C": [200, 300, 400], "forward": {"rev-vdW-DF2_zero_point_change_to_the_top_eV": -0.03, "rev-vdW-DF2_prefactor_over_the_top_at_300_°C_per_s": "3.8e+12", "log10_rate_constant_per_s": {"rev-vdW-DF2": [-20.7, -14.9, -10.8], "r²SCAN+rVV10": [-20.4, -14.6, -10.6], "optB88-vdW": [-20.0, -14.3, -10.3], "RPBE": [-21.1, -15.2, -11.0], "range": [1.1, 0.9, 0.7], "range_without_RPBE": [0.7, 0.6, 0.5]}}, "backward": {"rev-vdW-DF2_zero_point_change_to_the_top_eV": -0.02, "rev-vdW-DF2_prefactor_over_the_top_at_300_°C_per_s": "3.1e+12", "log10_rate_constant_per_s": {"rev-vdW-DF2": [6.5, 7.5, 8.3], "r²SCAN+rVV10": [5.8, 7.0, 7.8], "optB88-vdW": [6.2, 7.3, 8.1], "RPBE": [5.7, 6.9, 7.8], "range": [0.8, 0.6, 0.5], "range_without_RPBE": [0.7, 0.5, 0.5]}}}, "in_rev-vdW-DF2": {"apart": {"HfNI2*": "Hf to 4 Hf and 1 N; I to 1 Hf (×2); N to 1 Hf", "HfI2*": "Hf to 4 Hf and 1 N; I to 1 Hf (×2)", "N*": "N to 2 Hf"}, "along_the_path": {"before": {"eV_against_the_top_on_the_structures_mesh": -3.11, "parting_Hf1–N4_Å": 1.86, "bonded": "Hf to 4 Hf and 1 N; I to 1 Hf (×2); N to 1 Hf"}, "top": {"eV_against_the_top_on_the_structures_mesh": 0.0, "parting_Hf1–N4_Å": 2.91, "bonded": "Hf to 4 Hf and 1 N; I to 1 Hf (×2); N to 2 Hf"}, "after": {"eV_against_the_top_on_the_structures_mesh": -0.39, "parting_Hf1–N4_Å": 3.92, "bonded": "Hf to 4 Hf and 1 N; I to 1 Hf (×2); N to 2 Hf"}}, "at_the_top": {"bonds_to_the_slab_Å": {"Hf1–N(s)": [2.13], "Hf1–Hf(s)": [2.91, 3.09, 3.23, 3.32], "I2–Hf(s)": [3.04], "I3–Hf(s)": [3.02], "N4–Hf(s)": [2.01, 2.1]}, "own_bonds_Å": {"Hf1–I2": 2.82, "Hf1–I3": 2.81}, "bader_charge_e": -1.34, "bader_charges_e": {"Hf1": 1.25, "I2": -0.6, "I3": -0.61, "N4": -1.39}, "work_function_eV": {"clean": 2.87, "with_it": 3.71}, "d_band_centre_of_the_bonded_atoms_when_clean_eV": 1.44, "moment_of_the_cell_μB": 0.53, "largest_move_of_a_slab_atom_Å": 0.55, "wavenumbers_cm-1": "67i 31 34 54 73 76 117 157 169 250 323 571", "structure_Å": "Hf1 0.00 0.00 2.10; I2 2.33 -1.37 2.91; I3 -2.47 0.97 3.01; N4 1.96 2.10 1.62; Hf(s) -2.32 0.82 0.00; Hf(s) 0.71 1.93 0.05; Hf(s) 1.80 -1.26 -0.07; Hf(s) -1.29 -2.21 0.00; N(s) -0.22 -0.15 -0.01; Hf(s) 3.49 2.71 0.31"}}, "run_times": ["a search for a fragment's poses with the learned potential PET-MAD (84 atoms): 277 s on 16 vCPUs (AMD EPYC).", "a search for a step's saddles with the learned potential PET-MAD (84 atoms): 743 s on 16 vCPUs (AMD EPYC).", "rev-vdW-DF2 search for a saddle and its ends in our DFT code, with the learned potential PET-MAD choosing the steps (84 atoms): 1,417 s on 16 vCPUs (AMD EPYC).", "rev-vdW-DF2 relaxation of a slab in our DFT code (80 atoms): 41 s on 16 vCPUs (AMD EPYC).", "rev-vdW-DF2 single point on a slab in our DFT code, with a search for lower electronic states, 3 runs (80 to 84 atoms): 50 to 1,233 s each on 16 vCPUs (AMD EPYC, Intel Xeon).", "r²SCAN+rVV10 single point on a slab in our DFT code, with a search for lower electronic states, 2 runs (80 to 84 atoms): 185 to 1,170 s each on 16 vCPUs (AMD EPYC).", "optB88-vdW single point on a slab in our DFT code, with a search for lower electronic states, 2 runs (80 to 84 atoms): 68 to 1,331 s each on 16 vCPUs (AMD EPYC, Intel Xeon).", "RPBE single point on a slab in our DFT code, with a search for lower electronic states, 2 runs (80 to 84 atoms): 60 to 554 s each on 16 vCPUs (AMD EPYC, Intel Xeon).", "searches for saddles and their ends with a learned potential, and not DFT (84 atoms): 22 s on one shared H100.", "rev-vdW-DF2 force constants of an adsorbate by finite differences in our DFT code (84 atoms): 1,230 s on 16 vCPUs (AMD EPYC)."]}